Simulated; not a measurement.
{"formula": "TiC", "space_group": "Fm-3m", "property": "relaxed structure and ground state", "method": {"name": "AM05", "program": "VASP 6.6.1", "in_general": "The crystal is relaxed with density functional theory in VASP, a plane-wave PAW code, using AM05, a GGA functional, with spin. DFT starts from a learned potential's guess (PET-MAD or PET-OMat) where that lies near the starting structure, and from the starting structure too where the guess goes far. A few collinear magnetic orders are tried wherever a moment survives, and the relaxation keeps the starting symmetry unless such an order lowers it. All this is at 0 K, for perfectly ordered crystals, without zero-point energy, spin–orbit coupling, a Hubbard U or long-range dispersion forces. VASP gives the energies, forces and stresses, and our own optimiser moves the atoms and the cell, with the stress corrected for the finite cutoff."}, "structure": {"cell": {"a": 4.288}, "sites": [["Ti", "4a", 0, 0, 0], ["C", "4b", 0.5, 0.5, 0.5]], "relaxed_in": "AM05", "starting_structure": "a measured one from the Crystallography Open Database", "before_relaxation": {"space_group": "Fm-3m", "cell": {"a": 4.328}, "sites": [["Ti", "4a", 0, 0, 0], ["C", "4b", 0.5, 0.5, 0.5]]}}, "values": {"volume_Å3_per_atom": 9.86, "density_g_per_cm3": 5.04, "band_gap_eV": 0.0, "magnetic_order": "none"}, "measured": ["Measured at an unlisted temperature: a = 4.328 Å (Acta Chemica Scandinavica A 32, 89, 1978; COD 9012564). The relaxed volume is 2.8% smaller."], "notes_on_the_results": {"notes": ["Relaxed TiC: space group Fm-3m, 2 atoms in the primitive cell, 9.86 Å³ per atom, 5.04 g/cm³", "Neighbours: Ti has 6 C at 2.14 Å and 12 Ti at 3.03 Å [TiC₆ octahedron]. C has 6 Ti at 2.14 Å.", "Elemental C couldn't be calculated in AM05, so there is no formation energy.", "Magnetism: no moments. No lower state came from starting with parallel spins.", "Band gap (AM05): none, so it is a metal. Its electrons could fill whole bands, but these overlap the next by at least 1.07 eV. The density of states at the Fermi level, averaged over about 0.1 eV, is 0.15 per eV per atom."]}, "run_times": {"this_calculation": ["VASP, AM05 single point, 3 runs (2 atoms, light settings): from 6 s (2,000 k-points) to 16 s (2,000 k-points, spin-polarised) on 16 vCPUs (Intel Xeon), summing to 37 s.", "The learned potential PET-OMat, finite-difference Hessian to precondition DFT's relaxation, 2 runs (2 atoms): 11 to 12 s each on 4 vCPUs.", "VASP, AM05 relaxation, 2 runs (2 atoms, 3 steps): 23 s (5,488 k-points) and 34 s (13×13×13 k-mesh) on 16 vCPUs.", "VASP, AM05 single point with band energies (2 atoms, 13×13×13 k-mesh, bands at 177 k-points): 13 s on 16 vCPUs (AMD EPYC).", "Together these used 30 vCPU-minutes."]}}